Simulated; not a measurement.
{"material": "amorphous Mg₁O₀.₆₁N₀.₂₆ on Si₃Ge", "family": "amorphous insulators on silicon, germanium and other cubic channels", "design": {"channel": "Si3Ge", "host": "Mg", "guest": null, "share": 0.4, "nitrogen": 0.3}, "what": "one periodic stack of amorphous Mg₁O₀.₆₁N₀.₂₆ and Si₃Ge(001), with two interfaces", "formula": "Mg85Ge24N26O62Si64", "method": "A stack is periodic, with two abrupt interfaces on Si₃Ge(001), and has no native oxide, interlayer, hydrogen or fixed charge. The insulator has just enough extra anions to take the electrons of the faces' cut bonds. The channel is an unstrained, ordered cell of eight atoms, and not a random alloy. The insulator was melted and quenched between the faces by the learned potential PET-MAD, with every mass set to 25 u, under restraints that keep the channel whole, its back bonds free of anions, the anions apart and the film unpolarised. Then r²SCAN relaxed it for up to about eight steps at one k-point, with the channel's inner planes held, and lined up the two sides by the potentials at their atoms. The insulator's edges are medians over 6 cells of the glass alone, which PET-MAD quenched and r²SCAN relaxed. They are from PBE0 with 1/ε∞ of exact exchange, in one snapshot of PET-MAD's zero-point and 300 K vibrations. The channel's edges are HSE06's at r²SCAN's lattice, with the valence edge raised as spin–orbit coupling raises r²SCAN's. The code is our DFT code, but for the channel's lattice and spin–orbit shift and the glass's ε∞, which are VASP's.", "check_against_measurements": {"summary": "This method failed its check, against internal photoemission from one group on 12 channels and photoemission from seven groups on silicon. Between channels, a change in the insulator's conduction edge over the channel's valence edge was 0.68 eV off (root mean square), where 0.5 was allowed and predicting no change gives 0.70. A change of insulator was 0.69 eV off for electrons, against 0.64, and 0.87 for holes, against 0.92. Without silica, both were about twice as far off as predicting no change. Against internal photoemission, the conduction edges of insulators other than silica lay 0.5 eV too low on silicon, on average, and 0.5 eV too high on germanium. Barriers for holes were 0.7 eV too high on average, and Al₂O₃'s and HfO₂'s on silicon 0.9 to 2.3 eV too high. Nine of the alloy channels weren't compared, SiGe among them. The channel's gap, which the barrier for electrons subtracts, is unchecked, as are the density, the permittivity and the bonds.", "properties": {}}, "caveats": ["The potential feels no long-range field, and it sets where the ions near the interface end up, and so the interface's dipole. Melting eight pairs again in r²SCAN moved their mean barriers by up to 0.7 eV, and the standard errors leave that out.", "A stack has a gap if r²SCAN gives it over 0.3 eV at its one k-point. The others are averaged in, and the mean is unsound if they are the majority.", "By our own rule, a cell is partly crystallised if its cations' strongest Bragg peak is over half a perfect crystal's. Glassy ones have 0.15 to 0.4 of it, and some lie between.", "The hybrid's gaps of these glasses can miss those of real films by about 2 eV either way. Silica's is 9.9 eV against a measured 8.9 (Afanas'ev and Stesmans, 2000)."], "against_photoemission": "This very pair wasn't compared. In the check's MgO on Si, the insulator's conduction edge over the channel's valence edge is 0.80 eV below one group's measured value, and the barrier for holes is 0.31 eV above what follows from that group's gap of the insulator. Nitrogen moves the valence edge, and this design may miss by another amount.", "this_stack": {"electron_barrier_ev": 0.742, "hole_barrier_ev": 1.597, "r2scan_gap_at_one_k_point_ev": 0.444}, "mean_of_all_stacks": {"electron_barrier_ev": 0.567, "hole_barrier_ev": 1.772, "percent_with_a_gap": 60.0}, "partly_crystallised": false, "strongest_bragg_peak_of_the_cations": 0.197, "mean_atom_of_the_channel_faces": {"bonds_to_insulator_anions": 1.875, "bonds_to_insulator_cations": 0.312, "bonds_along_the_face": 0.125, "share_with_under_four_bonds": 0.0}, "largest_force_left_ev_angstrom": 0.094, "quench_ps": 13.8, "structure_from_learned_potential": {"lattice_angstrom": [[10.99, 0.0, 0.0], [0.0, 10.99, 0.0], [0.0, 0.0, 33.351]], "sites_fractional": [["Si", 0.0257, 0.0224, 0.4161], ["Si", 0.226, 0.2374, 0.4147], ["Si", 0.9928, 0.4812, 0.4148], ["Si", 0.2917, 0.8041, 0.4109], ["Si", 0.4483, 0.9659, 0.4104], ["Si", 0.7701, 0.2888, 0.4181], ["Si", 0.5076, 0.541, 0.4153], ["Si", 0.7447, 0.7172, 0.418], ["Ge", 0.1227, 0.3725, 0.3694], ["Si", 0.3707, 0.1302, 0.3718], ["Ge", 0.1233, 0.8792, 0.3719], ["Si", 0.3775, 0.6438, 0.3701], ["Ge", 0.6131, 0.3783, 0.376], ["Si", 0.8751, 0.1328, 0.3764], ["Ge", 0.6266, 0.8724, 0.3773], ["Si", 0.8839, 0.6233, 0.3722], ["Si", 0.9956, 0.2466, 0.33], ["Ge", 0.2502, 0.0036, 0.3289], ["Si", 0.0007, 0.7501, 0.3304], ["Ge", 0.253, 0.505, 0.3302], ["Si", 0.4999, 0.2502, 0.3312], ["Ge", 0.7513, 0.0038, 0.3334], ["Si", 0.5071, 0.7571, 0.3293], ["Ge", 0.7492, 0.4996, 0.3317], ["Si", 0.1236, 0.1264, 0.2883], ["Si", 0.3764, 0.3736, 0.2883], ["Si", 0.1236, 0.6264, 0.2883], ["Si", 0.3764, 0.8736, 0.2883], ["Si", 0.6236, 0.1264, 0.2883], ["Si", 0.8764, 0.3736, 0.2883], ["Si", 0.6236, 0.6264, 0.2883], ["Si", 0.8764, 0.8736, 0.2883], ["Si", 0.9986, 0.0014, 0.2481], ["Si", 0.2514, 0.2486, 0.2481], ["Si", 0.9986, 0.5014, 0.2481], ["Si", 0.2514, 0.7486, 0.2481], ["Si", 0.4986, 0.0014, 0.2481], ["Si", 0.7514, 0.2486, 0.2481], ["Si", 0.4986, 0.5014, 0.2481], ["Si", 0.7514, 0.7486, 0.2481], ["Ge", 0.1236, 0.3736, 0.2069], ["Si", 0.3764, 0.1264, 0.2069], ["Ge", 0.1236, 0.8736, 0.2069], ["Si", 0.3764, 0.6264, 0.2069], ["Ge", 0.6236, 0.3736, 0.2069], ["Si", 0.8764, 0.1264, 0.2069], ["Ge", 0.6236, 0.8736, 0.2069], ["Si", 0.8764, 0.6264, 0.2069], ["Si", 0.9986, 0.2486, 0.1648], ["Ge", 0.2514, 0.0014, 0.1648], ["Si", 0.9986, 0.7486, 0.1648], ["Ge", 0.2514, 0.5014, 0.1648], ["Si", 0.4986, 0.2486, 0.1648], ["Ge", 0.7514, 0.0014, 0.1648], ["Si", 0.4986, 0.7486, 0.1648], ["Ge", 0.7514, 0.5014, 0.1648], ["Si", 0.1236, 0.1264, 0.1236], ["Si", 0.3764, 0.3736, 0.1236], ["Si", 0.1236, 0.6264, 0.1236], ["Si", 0.3764, 0.8736, 0.1236], ["Si", 0.6236, 0.1264, 0.1236], ["Si", 0.8764, 0.3736, 0.1236], ["Si", 0.6236, 0.6264, 0.1236], ["Si", 0.8764, 0.8736, 0.1236], ["Si", 0.0025, 0.9946, 0.0818], ["Si", 0.2492, 0.2531, 0.0818], ["Si", 0.9979, 0.5031, 0.0833], ["Si", 0.2529, 0.7497, 0.0818], ["Si", 0.4945, 0.0073, 0.0828], ["Si", 0.7485, 0.2497, 0.0805], ["Si", 0.5087, 0.492, 0.0836], ["Si", 0.7551, 0.7473, 0.0855], ["Ge", 0.1229, 0.3859, 0.0402], ["Si", 0.3755, 0.1341, 0.0394], ["Ge", 0.1227, 0.8649, 0.0372], ["Si", 0.3956, 0.6286, 0.0462], ["Ge", 0.6165, 0.3644, 0.035], ["Si", 0.8791, 0.1242, 0.0417], ["Ge", 0.6312, 0.879, 0.0478], ["Si", 0.8767, 0.6279, 0.0431], ["Si", 0.0117, 0.2389, 0.0019], ["Ge", 0.2429, 0.0122, 0.9971], ["Si", 0.9776, 0.7505, 0.9951], ["Ge", 0.2862, 0.498, 0.0031], ["Si", 0.4679, 0.2639, 0.9886], ["Ge", 0.7608, 0.9812, 0.9995], ["Si", 0.5369, 0.7393, 0.0065], ["Ge", 0.7364, 0.5213, 0.9998], ["Mg", 0.7141, 0.6799, 0.5132], ["O", 0.7873, 0.4869, 0.9514], ["N", 0.1347, 0.1247, 0.4291], ["Mg", 0.7315, 0.8348, 0.6287], ["Mg", 0.6778, 0.9611, 0.8665], ["O", 0.6524, 0.0475, 0.7365], ["N", 0.0768, 0.5269, 0.4556], ["Mg", 0.9994, 0.0573, 0.8551], ["Mg", 0.8986, 0.5883, 0.7488], ["Mg", 0.8555, 0.3697, 0.4898], ["Mg", 0.5545, 0.928, 0.5004], ["O", 0.9955, 0.9674, 0.9064], ["Mg", 0.9033, 0.8213, 0.8475], ["O", 0.3763, 0.2945, 0.7111], ["Mg", 0.6852, 0.4034, 0.6773], ["O", 0.1666, 0.4425, 0.5526], ["N", 0.874, 0.3964, 0.4292], ["Mg", 0.1291, 0.3845, 0.4955], ["O", 0.034, 0.736, 0.5215], ["Mg", 0.9158, 0.8155, 0.6983], ["Mg", 0.9966, 0.134, 0.9284], ["Mg", 0.116, 0.6139, 0.67], ["Mg", 0.5743, 0.0989, 0.6394], ["Mg", 0.7499, 0.3854, 0.7633], ["N", 0.9506, 0.0767, 0.5768], ["Mg", 0.9216, 0.7192, 0.5683], ["Mg", 0.3005, 0.3742, 0.8528], ["N", 0.216, 0.0186, 0.5187], ["O", 0.7568, 0.756, 0.7587], ["Mg", 0.8197, 0.2046, 0.6058], ["N", 0.0468, 0.6451, 0.6086], ["Mg", 0.4266, 0.8258, 0.6589], ["Mg", 0.5041, 0.9508, 0.7264], ["O", 0.2718, 0.6085, 0.9621], ["Mg", 0.213, 0.3983, 0.721], ["Mg", 0.945, 0.6371, 0.4821], ["Mg", 0.0362, 0.0913, 0.7176], ["Mg", 0.3436, 0.7711, 0.9404], ["O", 0.5005, 0.7267, 0.6162], ["Mg", 0.5402, 0.2636, 0.8811], ["O", 0.4437, 0.4174, 0.8804], ["O", 0.0291, 0.687, 0.718], ["Mg", 0.4925, 0.9972, 0.9396], ["O", 0.7113, 0.9712, 0.9481], ["Mg", 0.793, 0.9801, 0.564], ["Mg", 0.2524, 0.4976, 0.4365], ["O", 0.2449, 0.9355, 0.6041], ["Mg", 0.14, 0.6415, 0.7645], ["Mg", 0.3837, 0.6272, 0.6985], ["N", 0.4667, 0.2312, 0.5204], ["O", 0.9994, 0.2724, 0.5067], ["O", 0.0439, 0.4996, 0.7768], ["Mg", 0.7081, 0.6812, 0.8094], ["Mg", 0.6478, 0.6894, 0.7133], ["N", 0.1061, 0.2526, 0.7356], ["N", 0.5304, 0.51, 0.6894], ["Mg", 0.568, 0.799, 0.567], ["Mg", 0.07, 0.4582, 0.6079], ["O", 0.5785, 0.3123, 0.7682], ["Mg", 0.5379, 0.3174, 0.5746], ["Mg", 0.2969, 0.3362, 0.5806], ["Mg", 0.4308, 0.698, 0.7756], ["O", 0.5109, 0.1856, 0.949], ["Mg", 0.1422, 0.6223, 0.5485], ["Mg", 0.5643, 0.5611, 0.6305], ["N", 0.4249, 0.529, 0.4578], ["O", 0.6863, 0.3849, 0.8794], ["Mg", 0.0192, 0.2489, 0.5637], ["Mg", 0.8149, 0.3385, 0.9201], ["O", 0.0312, 0.889, 0.66], ["Mg", 0.1242, 0.8643, 0.4887], ["Mg", 0.0101, 0.903, 0.7778], ["O", 0.7105, 0.2806, 0.5617], ["O", 0.9082, 0.2151, 0.8801], ["Mg", 0.4208, 0.1064, 0.5607], ["Mg", 0.1367, 0.6159, 0.9221], ["O", 0.1585, 0.9587, 0.7491], ["O", 0.1496, 0.3028, 0.8308], ["O", 0.3101, 0.5537, 0.748], ["Mg", 0.7708, 0.0971, 0.6912], ["O", 0.3919, 0.2149, 0.8447], ["N", 0.8261, 0.4609, 0.7108], ["Mg", 0.2296, 0.2789, 0.9405], ["O", 0.6306, 0.1279, 0.8477], ["O", 0.9391, 0.1736, 0.6714], ["O", 0.1499, 0.1758, 0.901], ["O", 0.2666, 0.7733, 0.4588], ["O", 0.9368, 0.2726, 0.961], ["Mg", 0.8613, 0.6055, 0.914], ["Mg", 0.2332, 0.1528, 0.8498], ["N", 0.8579, 0.982, 0.8213], ["Mg", 0.3741, 0.504, 0.9239], ["Mg", 0.849, 0.5729, 0.6571], ["Mg", 0.6523, 0.1854, 0.5115], ["O", 0.8586, 0.2918, 0.7988], ["Mg", 0.3949, 0.6818, 0.492], ["O", 0.1707, 0.2148, 0.5971], ["Mg", 0.2691, 0.155, 0.7292], ["Mg", 0.1832, 0.7991, 0.8407], ["O", 0.4541, 0.9956, 0.6705], ["N", 0.4365, 0.1978, 0.6125], ["O", 0.1247, 0.1547, 0.982], ["Mg", 0.7671, 0.9416, 0.7658], ["Mg", 0.4321, 0.3615, 0.4814], ["N", 0.2708, 0.3098, 0.4576], ["Mg", 0.9715, 0.349, 0.7003], ["O", 0.2243, 0.7651, 0.8954], ["O", 0.5487, 0.7474, 0.5106], ["Mg", 0.3348, 0.1233, 0.4835], ["O", 0.3356, 0.8012, 0.8111], ["N", 0.0363, 0.7435, 0.8121], ["O", 0.7229, 0.2583, 0.4641], ["O", 0.6309, 0.6204, 0.4222], ["O", 0.4946, 0.821, 0.9685], ["Mg", 0.51, 0.1696, 0.8045], ["N", 0.4796, 0.7715, 0.721], ["O", 0.4767, 0.9442, 0.5539], ["N", 0.1254, 0.4273, 0.6668], ["N", 0.3017, 0.9659, 0.9501], ["Mg", 0.0388, 0.3224, 0.7857], ["Mg", 0.7942, 0.4404, 0.5734], ["N", 0.988, 0.9644, 0.4611], ["Mg", 0.5429, 0.1942, 0.7242], ["O", 0.9066, 0.9683, 0.7303], ["O", 0.4073, 0.0736, 0.7624], ["O", 0.46, 0.0065, 0.4578], ["Mg", 0.7961, 0.1591, 0.8304], ["O", 0.8847, 0.8721, 0.99], ["Mg", 0.5677, 0.5307, 0.869], ["Mg", 0.3097, 0.8859, 0.551], ["Mg", 0.321, 0.0724, 0.6378], ["O", 0.1729, 0.989, 0.8406], ["O", 0.259, 0.7404, 0.667], ["N", 0.3642, 0.3732, 0.9737], ["O", 0.6362, 0.6486, 0.9842], ["Mg", 0.3733, 0.6207, 0.5892], ["Mg", 0.1806, 0.9004, 0.6939], ["Mg", 0.0656, 0.1122, 0.489], ["Mg", 0.1367, 0.8048, 0.6217], ["O", 0.7099, 0.0123, 0.5103], ["N", 0.9892, 0.6964, 0.9485], ["Mg", 0.2887, 0.9597, 0.7888], ["Mg", 0.8155, 0.4059, 0.8418], ["N", 0.7721, 0.7576, 0.8853], ["O", 0.6428, 0.2309, 0.6765], ["O", 0.725, 0.4932, 0.6245], ["Mg", 0.4665, 0.4268, 0.7399], ["Mg", 0.4327, 0.3482, 0.6545], ["Mg", 0.444, 0.7641, 0.8584], ["Mg", 0.8738, 0.8593, 0.9299], ["N", 0.7541, 0.7896, 0.5691], ["Mg", 0.1344, 0.0474, 0.5732], ["O", 0.1971, 0.0822, 0.6791], ["Mg", 0.9406, 0.0204, 0.6347], ["Mg", 0.8257, 0.9206, 0.477], ["O", 0.9434, 0.4849, 0.8762], ["O", 0.8288, 0.5309, 0.5219], ["O", 0.54, 0.6478, 0.8215], ["O", 0.7773, 0.7305, 0.6725], ["Mg", 0.0587, 0.34, 0.8794], ["Mg", 0.1758, 0.9461, 0.9066], ["Mg", 0.9787, 0.5738, 0.8252], ["N", 0.4348, 0.4568, 0.6004], ["N", 0.8007, 0.7456, 0.4634], ["Mg", 0.1199, 0.2339, 0.654], ["O", 0.9291, 0.3546, 0.5987], ["O", 0.5263, 0.8973, 0.8893], ["N", 0.7455, 0.0207, 0.6318], ["O", 0.1986, 0.4358, 0.9054], ["Mg", 0.6107, 0.7633, 0.9221], ["O", 0.4745, 0.652, 0.9057], ["O", 0.3007, 0.7055, 0.5449], ["O", 0.803, 0.5361, 0.8021]]}, "structure_after_r2scan": {"lattice_angstrom": [[10.99, 0.0, 0.0], [0.0, 10.99, 0.0], [0.0, 0.0, 33.351]], "sites_fractional": [["Si", 0.0211, 0.0169, 0.4151], ["Si", 0.2236, 0.233, 0.4155], ["Si", 0.994, 0.475, 0.4157], ["Si", 0.292, 0.7989, 0.4103], ["Si", 0.4472, 0.96, 0.4101], ["Si", 0.7694, 0.2818, 0.4179], ["Si", 0.5068, 0.5365, 0.4151], ["Si", 0.7436, 0.7121, 0.4185], ["Ge", 0.1248, 0.3715, 0.3679], ["Si", 0.3707, 0.1263, 0.3716], ["Ge", 0.1225, 0.874, 0.3717], ["Si", 0.3778, 0.6405, 0.3697], ["Ge", 0.6128, 0.3747, 0.376], ["Si", 0.8722, 0.1284, 0.3758], ["Ge", 0.6272, 0.8713, 0.3771], ["Si", 0.8828, 0.6199, 0.372], ["Si", 0.9934, 0.2445, 0.3303], ["Ge", 0.2485, 0.0012, 0.3292], ["Si", 0.999, 0.7471, 0.3301], ["Ge", 0.2543, 0.5055, 0.3295], ["Si", 0.4982, 0.2482, 0.3309], ["Ge", 0.7504, 0.0022, 0.3322], ["Si", 0.5066, 0.7557, 0.3294], ["Ge", 0.7485, 0.4976, 0.3317], ["Si", 0.1236, 0.1264, 0.2883], ["Si", 0.3764, 0.3736, 0.2883], ["Si", 0.1236, 0.6264, 0.2883], ["Si", 0.3764, 0.8736, 0.2883], ["Si", 0.6236, 0.1264, 0.2883], ["Si", 0.8764, 0.3736, 0.2883], ["Si", 0.6236, 0.6264, 0.2883], ["Si", 0.8764, 0.8736, 0.2883], ["Si", 0.9986, 0.0014, 0.2481], ["Si", 0.2514, 0.2486, 0.2481], ["Si", 0.9986, 0.5014, 0.2481], ["Si", 0.2514, 0.7486, 0.2481], ["Si", 0.4986, 0.0014, 0.2481], ["Si", 0.7514, 0.2486, 0.2481], ["Si", 0.4986, 0.5014, 0.2481], ["Si", 0.7514, 0.7486, 0.2481], ["Ge", 0.1236, 0.3736, 0.2069], ["Si", 0.3764, 0.1264, 0.2069], ["Ge", 0.1236, 0.8736, 0.2069], ["Si", 0.3764, 0.6264, 0.2069], ["Ge", 0.6236, 0.3736, 0.2069], ["Si", 0.8764, 0.1264, 0.2069], ["Ge", 0.6236, 0.8736, 0.2069], ["Si", 0.8764, 0.6264, 0.2069], ["Si", 0.9986, 0.2486, 0.1648], ["Ge", 0.2514, 0.0014, 0.1648], ["Si", 0.9986, 0.7486, 0.1648], ["Ge", 0.2514, 0.5014, 0.1648], ["Si", 0.4986, 0.2486, 0.1648], ["Ge", 0.7514, 0.0014, 0.1648], ["Si", 0.4986, 0.7486, 0.1648], ["Ge", 0.7514, 0.5014, 0.1648], ["Si", 0.1236, 0.1264, 0.1236], ["Si", 0.3764, 0.3736, 0.1236], ["Si", 0.1236, 0.6264, 0.1236], ["Si", 0.3764, 0.8736, 0.1236], ["Si", 0.6236, 0.1264, 0.1236], ["Si", 0.8764, 0.3736, 0.1236], ["Si", 0.6236, 0.6264, 0.1236], ["Si", 0.8764, 0.8736, 0.1236], ["Si", 0.0019, 0.9928, 0.082], ["Si", 0.249, 0.2524, 0.0816], ["Si", 0.9978, 0.5022, 0.0834], ["Si", 0.2521, 0.7495, 0.082], ["Si", 0.4941, 0.0072, 0.083], ["Si", 0.7472, 0.2498, 0.0807], ["Si", 0.5077, 0.492, 0.0835], ["Si", 0.7546, 0.7477, 0.0855], ["Ge", 0.1202, 0.3831, 0.0397], ["Si", 0.3734, 0.1309, 0.0389], ["Ge", 0.1202, 0.8621, 0.037], ["Si", 0.3924, 0.6268, 0.046], ["Ge", 0.6142, 0.3626, 0.0344], ["Si", 0.8758, 0.1214, 0.0426], ["Ge", 0.6276, 0.8774, 0.0478], ["Si", 0.8758, 0.6266, 0.0434], ["Si", 0.0084, 0.2339, 0.0028], ["Ge", 0.2388, 0.0097, 0.9974], ["Si", 0.9743, 0.7473, 0.9954], ["Ge", 0.2839, 0.4931, 0.0038], ["Si", 0.4638, 0.2598, 0.9886], ["Ge", 0.7598, 0.9779, 0.9998], ["Si", 0.5345, 0.7365, 0.0065], ["Ge", 0.735, 0.5205, 0.0009], ["Mg", 0.7136, 0.6724, 0.5139], ["O", 0.7829, 0.4816, 0.9524], ["N", 0.1228, 0.1267, 0.4255], ["Mg", 0.7264, 0.8271, 0.6292], ["Mg", 0.6707, 0.9557, 0.8684], ["O", 0.6437, 0.0378, 0.7365], ["N", 0.0762, 0.5191, 0.4565], ["Mg", 0.988, 0.0515, 0.8558], ["Mg", 0.8875, 0.5813, 0.7506], ["Mg", 0.8565, 0.3615, 0.4896], ["Mg", 0.5544, 0.9187, 0.5002], ["O", 0.9868, 0.9603, 0.9067], ["Mg", 0.8947, 0.8149, 0.8483], ["O", 0.3667, 0.2864, 0.7112], ["Mg", 0.6767, 0.3941, 0.6789], ["O", 0.1653, 0.4359, 0.5532], ["N", 0.8763, 0.3869, 0.4273], ["Mg", 0.1301, 0.3776, 0.497], ["O", 0.0321, 0.7307, 0.5216], ["Mg", 0.9087, 0.807, 0.6992], ["Mg", 0.9882, 0.1264, 0.9293], ["Mg", 0.1086, 0.6054, 0.6696], ["Mg", 0.5651, 0.0899, 0.64], ["Mg", 0.7393, 0.3792, 0.7654], ["N", 0.9457, 0.0667, 0.5768], ["Mg", 0.9208, 0.7144, 0.5693], ["Mg", 0.2905, 0.3653, 0.8538], ["N", 0.2138, 0.0112, 0.5175], ["O", 0.7493, 0.7459, 0.7598], ["Mg", 0.8135, 0.1957, 0.6051], ["N", 0.0486, 0.6389, 0.6074], ["Mg", 0.4187, 0.8167, 0.6594], ["Mg", 0.4941, 0.9426, 0.7269], ["O", 0.2658, 0.6027, 0.9626], ["Mg", 0.2039, 0.3886, 0.7203], ["Mg", 0.9446, 0.6305, 0.4829], ["Mg", 0.0266, 0.0835, 0.718], ["Mg", 0.3368, 0.7636, 0.9415], ["O", 0.4933, 0.7177, 0.6163], ["Mg", 0.5306, 0.2558, 0.8834], ["O", 0.4343, 0.4102, 0.8804], ["O", 0.0183, 0.6743, 0.7174], ["Mg", 0.4817, 0.9911, 0.9395], ["O", 0.7121, 0.9715, 0.9483], ["Mg", 0.7878, 0.9708, 0.5643], ["Mg", 0.2514, 0.4899, 0.4362], ["O", 0.2399, 0.9263, 0.6033], ["Mg", 0.1285, 0.6321, 0.7642], ["Mg", 0.3756, 0.6193, 0.6995], ["N", 0.4678, 0.219, 0.5194], ["O", 0.0, 0.2639, 0.5062], ["O", 0.0334, 0.4917, 0.7782], ["Mg", 0.698, 0.6732, 0.8106], ["Mg", 0.6387, 0.6822, 0.7145], ["N", 0.0968, 0.2441, 0.7365], ["N", 0.5222, 0.5017, 0.69], ["Mg", 0.5635, 0.789, 0.5673], ["Mg", 0.0623, 0.4515, 0.6077], ["O", 0.5672, 0.3045, 0.7694], ["Mg", 0.5323, 0.3079, 0.5738], ["Mg", 0.2916, 0.3269, 0.5832], ["Mg", 0.4208, 0.69, 0.7766], ["O", 0.5042, 0.1827, 0.9481], ["Mg", 0.14, 0.6166, 0.5493], ["Mg", 0.5589, 0.5524, 0.6313], ["N", 0.4246, 0.5207, 0.4574], ["O", 0.6774, 0.3776, 0.8816], ["Mg", 0.0146, 0.2379, 0.5635], ["Mg", 0.8057, 0.3308, 0.9223], ["O", 0.0229, 0.8798, 0.6603], ["Mg", 0.1237, 0.8567, 0.4882], ["Mg", 0.001, 0.8984, 0.7792], ["O", 0.706, 0.2729, 0.5613], ["O", 0.8975, 0.2082, 0.8813], ["Mg", 0.4189, 0.097, 0.5608], ["Mg", 0.1303, 0.6086, 0.923], ["O", 0.1497, 0.95, 0.7497], ["O", 0.1395, 0.2943, 0.832], ["O", 0.3, 0.5447, 0.7485], ["Mg", 0.7603, 0.0897, 0.6913], ["O", 0.381, 0.2048, 0.8468], ["N", 0.8161, 0.452, 0.7128], ["Mg", 0.2224, 0.2737, 0.942], ["O", 0.6209, 0.1212, 0.8489], ["O", 0.9288, 0.166, 0.6718], ["O", 0.1406, 0.1716, 0.9026], ["O", 0.2669, 0.7665, 0.458], ["O", 0.9329, 0.2671, 0.9618], ["Mg", 0.8556, 0.5993, 0.915], ["Mg", 0.2219, 0.1443, 0.8515], ["N", 0.8487, 0.9746, 0.8218], ["Mg", 0.3668, 0.4978, 0.9242], ["Mg", 0.8387, 0.5633, 0.6607], ["Mg", 0.6521, 0.1766, 0.5112], ["O", 0.8489, 0.2839, 0.7999], ["Mg", 0.394, 0.6739, 0.4918], ["O", 0.165, 0.2043, 0.5973], ["Mg", 0.2593, 0.1471, 0.7293], ["Mg", 0.174, 0.7911, 0.8409], ["O", 0.4443, 0.9873, 0.6709], ["N", 0.4298, 0.1887, 0.6121], ["O", 0.1199, 0.1481, 0.9829], ["Mg", 0.7579, 0.932, 0.7661], ["Mg", 0.4325, 0.3528, 0.4815], ["N", 0.269, 0.3015, 0.4584], ["Mg", 0.9624, 0.3408, 0.7017], ["O", 0.2191, 0.7564, 0.8954], ["O", 0.5483, 0.7381, 0.5101], ["Mg", 0.3384, 0.1157, 0.4845], ["O", 0.3272, 0.7955, 0.8119], ["N", 0.0257, 0.7362, 0.8123], ["O", 0.7232, 0.252, 0.4637], ["O", 0.6298, 0.6163, 0.4216], ["O", 0.4898, 0.8167, 0.9684], ["Mg", 0.4988, 0.1634, 0.8063], ["N", 0.4708, 0.763, 0.7218], ["O", 0.474, 0.9348, 0.5531], ["N", 0.1127, 0.4182, 0.6667], ["N", 0.2934, 0.9588, 0.95], ["Mg", 0.03, 0.3143, 0.7868], ["Mg", 0.7888, 0.4324, 0.5741], ["N", 0.9888, 0.9568, 0.4599], ["Mg", 0.5316, 0.1843, 0.7258], ["O", 0.8985, 0.9597, 0.731], ["O", 0.3986, 0.0671, 0.7629], ["O", 0.4595, 0.9977, 0.4576], ["Mg", 0.7851, 0.1508, 0.8305], ["O", 0.8824, 0.8688, 0.9902], ["Mg", 0.5594, 0.5225, 0.8697], ["Mg", 0.3071, 0.8766, 0.5507], ["Mg", 0.3114, 0.0652, 0.6376], ["O", 0.1612, 0.9812, 0.841], ["O", 0.2503, 0.7337, 0.6682], ["N", 0.3597, 0.3684, 0.9739], ["O", 0.6354, 0.6478, 0.9842], ["Mg", 0.3684, 0.6095, 0.5889], ["Mg", 0.1724, 0.8934, 0.6945], ["Mg", 0.0669, 0.1059, 0.4875], ["Mg", 0.1327, 0.7977, 0.6227], ["O", 0.7094, 0.0033, 0.51], ["N", 0.9839, 0.6927, 0.9487], ["Mg", 0.2793, 0.9535, 0.7896], ["Mg", 0.8081, 0.3959, 0.8441], ["N", 0.7648, 0.7503, 0.8862], ["O", 0.6278, 0.2233, 0.6775], ["O", 0.7206, 0.4841, 0.6259], ["Mg", 0.4557, 0.4183, 0.7405], ["Mg", 0.4336, 0.3366, 0.6552], ["Mg", 0.4342, 0.7568, 0.8595], ["Mg", 0.8657, 0.8524, 0.9305], ["N", 0.7511, 0.7807, 0.5696], ["Mg", 0.1294, 0.0372, 0.5724], ["O", 0.1871, 0.0746, 0.679], ["Mg", 0.9334, 0.0118, 0.635], ["Mg", 0.8273, 0.9129, 0.4775], ["O", 0.9364, 0.478, 0.8774], ["O", 0.827, 0.5214, 0.5214], ["O", 0.53, 0.6401, 0.8225], ["O", 0.7686, 0.7232, 0.6735], ["Mg", 0.0502, 0.3328, 0.881], ["Mg", 0.1655, 0.934, 0.9077], ["Mg", 0.9696, 0.566, 0.8264], ["N", 0.4322, 0.4468, 0.6005], ["N", 0.8005, 0.7377, 0.4637], ["Mg", 0.108, 0.2258, 0.6535], ["O", 0.9246, 0.3448, 0.5976], ["O", 0.519, 0.8902, 0.8898], ["N", 0.7379, 0.0139, 0.6316], ["O", 0.1908, 0.4303, 0.9061], ["Mg", 0.6037, 0.7545, 0.9223], ["O", 0.4677, 0.6444, 0.9065], ["O", 0.3, 0.696, 0.5441], ["O", 0.7928, 0.5277, 0.8044]]}, "definitions": "The barrier for holes is the channel's valence edge less the insulator's, and that for electrons is the insulator's conduction edge less the channel's. By our own rule, the glass's valence edge passes over one filled level for every 20 anions, which in oxides usually puts it 0.2 to 0.7 eV under the highest, and with nitrogen can put it further. Its conduction edge passes over up to as many empty levels that are spread over fewer than ten atoms.", "run_times": ["r²SCAN and HSE06 on the channel's crystal in our DFT code (8 atoms): 120 s on 16 vCPUs (Intel Xeon).", "melt, quench and vibrations of the glass with PET-MAD, 6 runs (140 atoms): 3,152 to 3,461 s each on 4 vCPUs (AMD EPYC).", "r²SCAN relaxation of the glass in our DFT code, 6 runs (140 atoms): 93 to 361 s each on 16 vCPUs (AMD EPYC).", "levels of the glass in our DFT code, once with HSE06 and twice with dielectric-dependent PBE0, 6 runs (140 atoms): 344 to 725 s each on 16 vCPUs (AMD EPYC, Intel Xeon).", "melt and quench of the insulator on the channel with PET-MAD, 10 runs (261 atoms): 806 to 1,493 s each on 16 vCPUs (AMD EPYC, Intel Xeon).", "r²SCAN relaxation of the stack in our DFT code, 10 runs (261 atoms): 127 to 696 s each on 16 vCPUs (AMD EPYC, Intel Xeon)."]}